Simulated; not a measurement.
{"title": "Cl₂ breaking the Si–O back bond of (*O)₂SiCl₂, on α-quartz SiO₂(0001) with 9.7 geminal silanols per nm²", "sort": "cleavage of a back bond", "process": "chemical etching, by neutral molecules or atoms in a vacuum, with no ions, light or solvent", "equation": "(*O)₂SiCl₂ + Cl₂(g) → (*O)SiCl₃ + *OCl", "notation": "A star marks an atom that is bound to the rest of the solid, a dot a dangling bond, and (g) one molecule or atom in the gas.", "surface": "α-quartz SiO₂(0001) with 9.7 geminal silanols per nm². On the reacting Si atom, Cl and Cl took the place of OH and OH.", "molecules": ["Cl₂, chlorine"], "series": [{"series": "A molecule breaks one of a surface atom's bonds (the proton's relay: none; the surface: α-quartz SiO₂(0001) with 9.7 geminal silanols per nm²; the site: 1; the bond: to *O (a back bond); the atom's end groups: Cl₂; the atom's bonds to the solid: 2)", "what_changes": "the etchant", "here": "Cl₂"}, {"series": "A molecule breaks one of a surface atom's bonds (the etchant: Cl₂; the proton's relay: none; the surface: α-quartz SiO₂(0001) with 9.7 geminal silanols per nm²; the site: 1; the bond: to *O (a back bond); the atom's bonds to the solid: 2)", "what_changes": "the atom's end groups", "here": "Cl₂"}, {"series": "A molecule breaks one of a surface atom's bonds (the etchant: Cl₂; the proton's relay: none; the surface: α-quartz SiO₂(0001) with 9.7 geminal silanols per nm²; the site: 1; the atom's end groups at first: Cl₂; the kind of bond: one to the solid; the earlier steps' gas: HCl)", "what_changes": "the number of earlier steps on that atom", "here": "0, (*O)₂SiCl₂, bond to *O (a back bond)"}, {"series": "A molecule breaks one of a surface atom's bonds (the etchant: X₂; the proton's relay: none; the surface: α-quartz SiO₂(0001) with 9.7 geminal silanols per nm²; the site: 1; the bond: to *O (a back bond); the atom's end groups: X₂; the atom's bonds to the solid: 2)", "what_changes": "the halogen X", "here": "Cl"}], "method": {"slab": "The slab was cut from the bulk crystal, with five planes of Si. Its lowest layers are held at the bulk's places, and their cut bonds are capped with OH. Its top was annealed with the learned potential PET-MAD-S 1.6, and r²SCAN+rVV10 then chose among several forms. For this record DFT relaxed all but the 56 held atoms of the slab's 145 (Si₃₅H₂₆O₈₂Cl₂), in a periodic cell of 12.88 by 12.88 Å at 120° (1.44 nm²) that is 25 Å high. The cell's sides and the held atoms' places were set beforehand, with our DFT code, another plane-wave PAW code.", "dft": "Plane-wave PAW DFT in VASP 6.6.1, with a cutoff of 500 eV, the Γ point alone, Gaussian smearing of 0.01 eV and a dipole correction. Each gas is one molecule in a box, at the same cutoff. The PAW datasets are VASP's Cl_h, H_GW, O_GW_new and Si, whose projectors are applied in real space on slabs. Structures were converged on r²SCAN+rVV10's own forces, to 0.03 eV/Å unless a doubt says otherwise, by our optimiser, in which a learned potential only chooses the next point. Each energy is then a single point from a fresh start, with its total moment held at a whole number. Where a closed shell on a slab had orbitals that polarise easily, or a narrow gap, a start with opposed moments was tried too, and a triplet if that won, if the gap was narrow or, in r²SCAN+rVV10, if one atom had filled and empty levels close together. A molecule with a small gap was tried at other total moments. Other methods began from r²SCAN+rVV10's moments, and on a slab kept an open shell's total. The lowest state is given, and that search can miss a lower one. The values in HSE06-D3(BJ), rev-vdW-DF2 and RPBE are such single points on r²SCAN+rVV10's structures, and not those methods' own minima or saddles. RPBE has no dispersion term, so can put a state that dispersion binds, as it does a large adsorbed molecule, far too high. Short launches in RPBE start each run, seed its spins, and print the charges of r²SCAN+rVV10's orbitals, which they then hold still. Their energies and forces, of which VASP can warn, aren't used. HSE06's exact exchange is on VASP's coarser grid (PRECFOCK = Fast), which by an estimate puts about 1% of such cases off by 0.02 to 0.05 eV, or over 10% of a small value.", "search": "Paths were searched with the potential PET-MAD (PET-MAD-S 1.6, learned from r²SCAN without spin), with D3(BJ) added. From 2 choices of reacting atoms it relaxed 179 poses with the bonds half made, tried to climb from 26 of them to saddles, and drove the bonds from 16 other starts, and found 21 paths, repeats included. 3 of the lowest paths were then tried in DFT. The record gives one that runs downhill from the gas if there is one, and otherwise the lowest, preferring those without side reactions. Each saddle has a negative curvature in DFT, and was followed down on both sides. A lower path, or another reaction altogether, may exist. Any barrier between the gas and the path's start wasn't searched for in DFT. Beside those counts, a second search from 40 new starts, with another learned potential, offered DFT two further paths. Paths that begin after some other reaction were refused. That was so for 9 of the first search's tries, so another reaction may come first. The lowest product was also sought by a second search, from new starts.", "clusters": "A value “on a cluster” is the slab's in HSE06-D3(BJ), plus the named method's less HSE06-D3(BJ)'s on H4Cl4O2Si2, which is cut from each structure around the reacting atoms, with H on its 4 cut bonds. A gas is its own cluster. Those runs are PySCF's, all-electron and scalar-relativistic (X2C), with density fitting and no counterpoise correction. The functionals are in x2c-TZVPPall with added diffuse functions, and the VV10 and rVV10 terms are evaluated on densities that were converged without them. CCSD(T) is on restricted Hartree–Fock orbitals in x2c-TZVPPall, with a frozen core, and without the empty natural orbitals that MP2 and HSE06 hardly fill. MP2 adds those orbitals and the step to x2c-QZVPPall with diffuse functions, without extrapolating. Whatever the cluster leaves out, such as most of a molecule's binding by dispersion, stays the hybrid's. As a test of the cut, the change from r²SCAN+rVV10 to HSE06-D3(BJ) in the barrier differs by 0.01 eV between cluster and slab, or 1% of that value. In six steps of deposition, ωB97M-V's values on a cluster lay a mean 0.07 eV (6%) from its values on the whole slab in our DFT code, mostly binding more, and 0.19 eV (25%) for one adsorption.", "zero_point_terms": "They are harmonic, from the vibrations of 8 atoms at and around the reacting bonds, with all the others held. DFT's are from central differences of 0.03 Å, which soften the turning of an X–H, so that a free H₂'s or HF's reads up to about 200i cm⁻¹. "}, "known_errors": ["Where 17 saddles from the same search were set against experiments, mostly for small molecules on silicon and metals, r²SCAN+rVV10's energy from the gas was off by 0.38 eV on average (70% of their mean size), and too low in 16. Against seven measured activation energies of eliminations from silanes, halodisilanes and germanes in the gas, r²SCAN+rVV10 with zero-point terms was off by 0.18 eV on average (8%), and missed our mark on the changes between like reactions (0.28 eV off, or about 100% of their mean size). On those molecules ωB97M-V (7%) and CCSD(T) (5%) met our marks. The highest step of one atom's removal didn't predict the measured activation energies of eight whole etches of Si and SiO₂, and missed our mark. Three of those, all by halogens or their atoms, had a stage for which no path to a stable product was found, and the other five were off by 0.8 eV on average (about 80%). These checks, and any counts of repeated searches, are from calculations in our DFT code, another code. The quickest 26 of 28 steps that were searched afresh in both codes had the same sort of outcome, though in one a search found only a part of the path. Their r²SCAN+rVV10 barriers and other energies differed by a mean 0.018 eV (under 2%), and by at most 0.05 eV but for two reaction energies (0.13 and 0.28 eV), whose searches probably found different products. The other 2 weren't compared.", "In a random 44 steps with a whole barrier, a harder search from another seed moved that by a mean 0.04 eV (3%), and lowered no highest saddle by over 0.05 eV, but in two it found only a barrier 0.3 or 0.5 eV (5 or 48%) higher. Of eight with a partial or stray path, it lowered one by 1.05 eV (75% of those barriers' mean). Of 11 with no barrier, it gave a saddle in one. ", "Energies are electronic ones, extrapolated to no smearing, with no zero-point, thermal or entropy terms and no spin–orbit coupling. They hold for this slab and coverage, and the slab's size wasn't varied for this case."], "doubts": ["In this step both of the molecule's halves form new bonds. A step in which one atom is taken and the rest escapes as a radical wasn't searched, and may be easier."], "reacting_bonds": {"mechanism_searched": "The reacting Si atom gains Cl, and the O atom from which it parts gains Cl.", "site_and_mechanism": "directly", "bonds_to_form": ["Si85–Cl146", "O77–Cl147"], "bonds_to_break": ["Cl146–Cl147", "Si85–O77"]}, "outcome": "Two saddles were found on the path.", "values": [{"quantity": "barrier", "definition": "The energy of saddle 2 less that of the adsorbed complex. It's the path's largest rise from a minimum to a later saddle. The path itself starts 0.09 eV above the latter, and no barrier between those two was calculated.", "eV": {"r²SCAN+rVV10": 2.63, "CCSD(T) on a cluster": 3.26, "HSE06-D3(BJ)": 2.89, "rev-vdW-DF2": 2.43, "RPBE": 2.81, "ωB97M-V on a cluster": 3.22}, "agreement": "The slab's 3 methods with dispersion span 0.46 eV, or 17% of r²SCAN+rVV10's value.", "zero_point_term_to_add_eV": {"r²SCAN+rVV10": -0.01}}, {"quantity": "saddle's energy from the gas", "definition": "The energy of saddle 2 less that of the reactants apart. It's negative where the saddle lies below the gas's level.", "eV": {"r²SCAN+rVV10": 2.32, "CCSD(T) on a cluster": 3.02, "HSE06-D3(BJ)": 2.63, "rev-vdW-DF2": 2.17, "RPBE": 2.98, "ωB97M-V on a cluster": 2.96}, "agreement": "The slab's 3 methods with dispersion agree on the sign, and span 0.46 eV, or 20% of r²SCAN+rVV10's value. RPBE, without dispersion, has the same sign as r²SCAN+rVV10.", "zero_point_term_to_add_eV": {"r²SCAN+rVV10": 0.01}}, {"quantity": "reverse barrier", "definition": "The energy of saddle 2 less that of the path's end. It's the largest such rise on the way back from the path's end.", "eV": {"r²SCAN+rVV10": 0.26, "CCSD(T) on a cluster": 0.55, "HSE06-D3(BJ)": 0.41, "rev-vdW-DF2": 0.16, "RPBE": 0.14, "ωB97M-V on a cluster": 0.63}, "agreement": "The slab's 3 methods with dispersion span 0.25 eV, or 96% of r²SCAN+rVV10's value.", "zero_point_term_to_add_eV": {"r²SCAN+rVV10": 0.0}}, {"quantity": "largest rise", "definition": "Each method's own largest rise from one state to a later one, between the reactants and the products, among the states that it calculated. In r²SCAN+rVV10 it's from the adsorbed complex to saddle 2.", "eV": {"r²SCAN+rVV10": 2.63, "CCSD(T) on a cluster": 3.26, "HSE06-D3(BJ)": 2.89, "rev-vdW-DF2": 2.43, "RPBE": 2.98, "ωB97M-V on a cluster": 3.22}, "agreement": "The slab's 3 methods with dispersion span 0.46 eV, or 17% of r²SCAN+rVV10's value.", "zero_point_term_to_add_eV": {"r²SCAN+rVV10": -0.01}}, {"quantity": "adsorption energy", "definition": "The energy of the adsorbed complex less that of the reactants apart. It's negative where the gas binds, before it reacts. Only places near the reacting sites were searched.", "eV": {"r²SCAN+rVV10": -0.31, "CCSD(T) on a cluster": -0.24, "HSE06-D3(BJ)": -0.26, "rev-vdW-DF2": -0.26, "RPBE": 0.17, "ωB97M-V on a cluster": -0.26}, "agreement": "The slab's 3 methods with dispersion agree on the sign, and span 0.05 eV, or 16% of r²SCAN+rVV10's value. RPBE, without dispersion, has the opposite sign to r²SCAN+rVV10.", "zero_point_term_to_add_eV": {"r²SCAN+rVV10": 0.02}}, {"quantity": "reaction energy", "definition": "The energy of the path's end less that of the reactants apart. It's negative where the step releases energy. The product is the minimum in which this path ends, and may not be the lowest.", "eV": {"r²SCAN+rVV10": 2.07, "CCSD(T) on a cluster": 2.47, "HSE06-D3(BJ)": 2.22, "rev-vdW-DF2": 2.01, "RPBE": 2.84, "ωB97M-V on a cluster": 2.33}, "agreement": "The slab's 3 methods with dispersion agree on the sign, and span 0.21 eV, or 10% of r²SCAN+rVV10's value. RPBE, without dispersion, has the same sign as r²SCAN+rVV10.", "zero_point_term_to_add_eV": {"r²SCAN+rVV10": 0.01}}], "rate_constants": {"about": "log₁₀ of rates in s⁻¹ over one saddle at one site, by harmonic transition-state theory. Each takes its method's energies, and r²SCAN+rVV10's quantum vibrations of the atoms that the zero-point terms cover, with those under 50 cm⁻¹ raised to that. The spread is that of the methods with dispersion. It isn't the whole error, since tunnelling, other paths, anharmonic motion and the other atoms' entropy are left out. None is given where a barrier is too low for the theory, or from a molecule that the method binds by under 3kT. They haven't been checked against measurements, and aren't rates of growth or etching.", "tables": [{"of": "From the gas over saddle 2. It's for a free site and an ideal gas at 1 Torr, and holds while adsorbed molecules mostly desorb again. None is given where they would mostly fill the site.", "rates": [{"celsius": 25, "log10_per_second": {"r²SCAN+rVV10": -38.2, "CCSD(T) on a cluster": -50.0, "HSE06-D3(BJ)": -43.3, "rev-vdW-DF2": -35.6, "RPBE": -49.2, "ωB97M-V on a cluster": -48.9}, "spread_in_decades": 14.4}, {"celsius": 250, "log10_per_second": {"r²SCAN+rVV10": -21.1, "CCSD(T) on a cluster": -27.8, "HSE06-D3(BJ)": -24.0, "rev-vdW-DF2": -19.6, "RPBE": -27.3, "ωB97M-V on a cluster": -27.2}, "spread_in_decades": 8.2}, {"celsius": 600, "log10_per_second": {"r²SCAN+rVV10": -11.8, "CCSD(T) on a cluster": -15.8, "HSE06-D3(BJ)": -13.5, "rev-vdW-DF2": -10.9, "RPBE": -15.6, "ωB97M-V on a cluster": -15.5}, "spread_in_decades": 4.9}]}, {"of": "From the adsorbed complex over saddle 2. The molecule can desorb instead, so this doesn't rank gases by how readily they react.", "rates": [{"celsius": 25, "log10_per_second": {"r²SCAN+rVV10": -33.1, "CCSD(T) on a cluster": -43.8, "HSE06-D3(BJ)": -37.5, "rev-vdW-DF2": -29.7, "RPBE": null, "ωB97M-V on a cluster": -43.0}, "spread_in_decades": 14.1}, {"celsius": 250, "log10_per_second": {"r²SCAN+rVV10": -14.1, "CCSD(T) on a cluster": -20.2, "HSE06-D3(BJ)": -16.6, "rev-vdW-DF2": -12.2, "RPBE": null, "ωB97M-V on a cluster": -19.7}, "spread_in_decades": 8.0}, {"celsius": 600, "log10_per_second": {"r²SCAN+rVV10": -4.0, "CCSD(T) on a cluster": null, "HSE06-D3(BJ)": -5.5, "rev-vdW-DF2": -2.8, "RPBE": null, "ωB97M-V on a cluster": -7.4}}]}, {"of": "Backwards from the path's end over saddle 2.", "rates": [{"celsius": 25, "log10_per_second": {"r²SCAN+rVV10": 8.0, "CCSD(T) on a cluster": 3.0, "HSE06-D3(BJ)": 5.5, "rev-vdW-DF2": 9.7, "RPBE": 10.1, "ωB97M-V on a cluster": 1.7}, "spread_in_decades": 8.0}, {"celsius": 250, "log10_per_second": {"r²SCAN+rVV10": 9.9, "CCSD(T) on a cluster": 7.1, "HSE06-D3(BJ)": 8.5, "rev-vdW-DF2": 10.9, "RPBE": 11.1, "ωB97M-V on a cluster": 6.3}, "spread_in_decades": 4.6}, {"celsius": 600, "log10_per_second": {"r²SCAN+rVV10": 10.9, "CCSD(T) on a cluster": 9.2, "HSE06-D3(BJ)": 10.0, "rev-vdW-DF2": 11.5, "RPBE": 11.6, "ωB97M-V on a cluster": 8.7}, "spread_in_decades": 2.8}]}]}, "notes": ["A separate search over sites and conformers found no product of this equation alone that lies more than 0.05 eV below this path's."], "states": {"about": "All of these are r²SCAN+rVV10's, unless a key names another method. An atom's number is its place in the cell, and a bonded neighbour is any atom within about 1.3 times the sum of the covalent radii, which at a saddle can be a mere contact. Energies count from the surface before the step, with any arriving gas far away. An imaginary wavenumber is from DFT's curvature along a direction that the optimiser's model gave, so its size is roughly a lower limit. A slab's gap and edges are those of the whole thin slab at its k-points, surface states and underside included, so they aren't the material's own. Where a molecule has no bound empty level, its LUMO is a state of its box. The dipole is the whole cell's, and is positive where its positive end is on top. Bader's charges are from VASP's smooth valence density, in basins that critic2 found, and in tests lay up to 0.23 e from those of our DFT code (about 6% of Si's, and 10% of H's). ", "in_order": [{"state": "the surface before the step", "is": "a minimum", "lengths_Å": {"Si85–O77": 1.6}, "bonded_neighbours_Å": {"O77": "Si85 1.60, Si70 1.63", "Si85": "O77 1.60, O78 1.61, Cl145 2.03, Cl144 2.04"}, "bader_charges_e": {"O77": -1.62, "Si85": 3.1}, "gap_eV": {"r²SCAN+rVV10": 6.25, "HSE06-D3(BJ)": 7.43}, "band_edges_from_the_vacuum_eV": {"r²SCAN+rVV10": {"highest_filled": -8.15, "lowest_empty": -1.89}, "HSE06-D3(BJ)": {"highest_filled": -9.07, "lowest_empty": -1.65}}, "dipole_e_Å": -0.06, "angles_deg": {"Si85–O77–Si70": 140}}, {"state": "the arriving gas", "is": "a molecule of Cl₂", "lengths_Å": {"Cl146–Cl147": 1.99}, "bonded_neighbours_Å": {"Cl146": "Cl147 1.99", "Cl147": "Cl146 1.99"}, "bader_charges_e": {"Cl146": 0.0, "Cl147": 0.0}, "homo_lumo_gap_eV": {"r²SCAN+rVV10": 3.5, "HSE06-D3(BJ)": 4.8}}, {"state": "the adsorbed complex", "is": "a minimum off the path, the lowest that was found with the gas whole, which may lie at another site", "energy_eV": -0.31, "lengths_Å": {"Cl146–Cl147": 2.0, "Cl147–O122": 2.85, "Cl147–Si88": 3.55}, "bonded_neighbours_Å": {"Si88": "O81 1.61, O134 1.62, O73 1.63, O122 1.64", "O122": "H128 0.98, Si88 1.64", "Cl146": "Cl147 2.00", "Cl147": "Cl146 2.00"}, "bader_charges_e": {"Si88": 3.24, "O122": -1.48, "Cl146": -0.02, "Cl147": 0.0, "sum over the atoms from the gas": -0.02}, "gap_eV": {"r²SCAN+rVV10": 3.56, "HSE06-D3(BJ)": 4.87}, "dipole_e_Å": -0.05}, {"state": "the path's start", "is": "a minimum", "energy_eV": -0.22, "lengths_Å": {"Si85–Cl146": 6.67, "O77–Cl147": 5.58, "Cl146–Cl147": 2.0, "Si85–O77": 1.61}}, {"state": "saddle 1", "is": "a saddle", "energy_eV": 2.15, "lengths_Å": {"Si85–Cl146": 3.49, "O77–Cl147": 2.01, "Cl146–Cl147": 2.22, "Si85–O77": 2.35}, "angles_deg": {"Cl147–Cl146–Si85": 36, "O77–Si85–Cl146": 90, "Cl146–Cl147–O77": 175, "Si85–O77–Cl147": 58}, "bonded_neighbours_Å": {"O77": "Si70 1.64, Cl147 2.01", "Si85": "O78 1.58, Cl145 1.99, Cl144 2.04, Cl147 2.14", "Cl146": "Cl147 2.22", "Cl147": "O77 2.01, Si85 2.14, Cl146 2.22"}, "bader_charges_e": {"O77": -1.24, "Si85": 3.0, "Cl146": -0.25, "Cl147": -0.07, "sum over the atoms from the gas": -0.32}, "gap_eV": {"r²SCAN+rVV10": 3.41, "HSE06-D3(BJ)": 4.58}, "dipole_e_Å": 0.05}, {"state": "intermediate 1", "is": "a minimum", "energy_eV": 2.13, "lengths_Å": {"Si85–Cl146": 3.38, "O77–Cl147": 1.95, "Cl146–Cl147": 2.28, "Si85–O77": 2.62}, "other_bonds_since_the_reactants": "Si85–Cl147 formed"}, {"state": "saddle 2", "is": "a saddle", "energy_eV": 2.32, "lengths_Å": {"Si85–Cl146": 2.71, "O77–Cl147": 1.79, "Cl146–Cl147": 2.37, "Si85–O77": 3.0}, "angles_deg": {"Cl147–Cl146–Si85": 50, "O77–Si85–Cl146": 93, "Cl146–Cl147–O77": 172, "Si85–O77–Cl147": 45}, "bonded_neighbours_Å": {"O77": "Si70 1.64, Cl147 1.79", "Si85": "O78 1.60, Cl145 2.01, Cl144 2.03, Cl147 2.16, Cl146 2.71", "Cl146": "Cl147 2.37, Si85 2.71", "Cl147": "O77 1.79, Si85 2.16, Cl146 2.37"}, "bader_charges_e": {"O77": -1.12, "Si85": 2.96, "Cl146": -0.44, "Cl147": 0.03, "sum over the atoms from the gas": -0.41}, "gap_eV": {"r²SCAN+rVV10": 4.04, "HSE06-D3(BJ)": 5.12}, "dipole_e_Å": -0.06}, {"state": "the path's end", "is": "a minimum", "energy_eV": 2.07, "lengths_Å": {"Si85–Cl146": 2.14, "O77–Cl147": 1.68, "Cl146–Cl147": 2.66, "Si85–O77": 3.4}, "bonded_neighbours_Å": {"O77": "Si70 1.66, Cl147 1.68", "Si85": "O78 1.62, Cl145 2.03, Cl144 2.07, Cl146 2.14, Cl147 2.51", "Cl146": "Si85 2.14", "Cl147": "O77 1.68, Si85 2.51"}, "bader_charges_e": {"O77": -1.06, "Si85": 2.97, "Cl146": -0.66, "Cl147": 0.2, "sum over the atoms from the gas": -0.46}, "gap_eV": {"r²SCAN+rVV10": 4.39, "HSE06-D3(BJ)": 5.8}, "dipole_e_Å": -0.07, "other_bonds_since_the_reactants": "Si85–Cl147 formed"}]}, "structures": {"about": "Positions in Å of the reacting groups and the atoms that hold them, with the vacuum along +z. The minima and saddles are r²SCAN+rVV10's. The slab is periodic in its plane, so two bonded atoms may be printed a cell apart.", "the path's start": "Si70 -5.97 9.02 12.52; O77 -4.96 10.17 13.07; O78 -2.74 11.33 13.81; Si85 -3.99 10.47 14.32; Cl144 -5.03 11.36 15.83; Cl145 -3.26 8.81 15.22; Cl146 -7.90 11.18 19.68; Cl147 -7.99 10.98 17.69", "saddle 1": "Si70 -5.94 9.06 12.57; O77 -4.91 10.20 13.15; O78 -2.52 11.13 13.66; Si85 -3.37 10.60 14.88; Cl144 -2.63 11.56 16.53; Cl145 -3.28 8.66 15.32; Cl146 -5.88 12.10 16.79; Cl147 -5.46 11.08 14.87", "saddle 2": "Si70 -5.99 9.04 12.47; O77 -4.99 10.27 12.91; O78 -2.54 11.17 13.83; Si85 -3.21 10.87 15.25; Cl144 -2.16 11.95 16.61; Cl145 -3.08 8.93 15.79; Cl146 -5.29 11.66 16.81; Cl147 -5.26 10.91 14.56", "the path's end": "Si70 -5.98 8.95 12.40; O77 -4.88 10.13 12.78; O78 -2.56 11.47 14.07; Si85 -3.11 11.06 15.53; Cl144 -1.71 11.84 16.84; Cl145 -3.01 9.04 15.76; Cl146 -4.76 11.69 16.74; Cl147 -5.26 10.84 14.26"}, "run_times": ["search for the lowest product with the learned potential PET-MAD and D3(BJ), 2 runs (147 atoms): 612 to 772 s each on 16 vCPUs (AMD EPYC).", "search for the step's paths with the learned potential PET-MAD and D3(BJ) (147 atoms): 4,805 s on 16 vCPUs (AMD EPYC).", "starts for a second search with the learned potential PET-MAD and D3(BJ) (147 atoms): 617 s on 8 vCPUs (AMD EPYC).", "searches for saddles and their ends with a learned potential, and not DFT (147 atoms): 273 s on one shared H100.", "single points on a second search's paths with the learned potential PET-MAD and D3(BJ) (147 atoms): 126 s on 4 vCPUs (AMD EPYC).", "first guesses at the step's saddles with the learned potential PET-MAD and D3(BJ) (147 atoms): 635 s on 16 vCPUs (AMD EPYC).", "relaxations with a learned potential, and not DFT (147 atoms): 70 s on one shared H100.", "checks of the proposed structures with the learned potential PET-MAD and D3(BJ) (147 atoms): 32 s on 8 vCPUs (AMD EPYC).", "single points of a molecule or a capped cluster in HSE06-D3(BJ), ωB97M-V, r²SCAN+rVV10, in a triple-zeta basis, in PySCF, 6 runs (2 to 12 atoms): 11 to 149 s each on 8 vCPUs (AMD EPYC, Intel Xeon).", "CCSD(T) of a molecule or a capped cluster in a triple-zeta basis, with MP2 in a quadruple-zeta one, in PySCF, 2 runs (2 to 10 atoms): 8 to 137 s each on 8 vCPUs (Intel Xeon).", "CCSD(T) of a molecule or a capped cluster in a triple-zeta basis, with MP2 in a quadruple-zeta one, in PySCF, 4 runs (12 atoms): 252 to 502 s each on 16 vCPUs (AMD EPYC)."]}